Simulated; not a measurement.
{"series": "Decomposition of Ru(chd)(L) in the gas", "what_changes": "the ligand L", "about": "These values are gathered from the members' own records, and the series may have further members that aren't given here. A pair of members is compared in the methods that have both. The methods disagree on it if two put it in opposite orders, each by more than any stated margin, and it's otherwise too close to tell if one is within that margin. Signs are counted likewise. A percentage is null where the mean size is within the margin. Agreement between methods doesn't show that they're right.", "quantities": [{"quantity": "log10 of the forward rate per second of the first step of decomposition, or of a ceiling on it, at 300 °C", "methods_and_checks": ["Single points in Gaussian bases in the DFT code, on PBE0-D3(BJ) structures, for the single steps that a search with the learned potential OrbMol-v2 found likeliest. Saddles have transition-state theory's rates, and bonds that break without one a ceiling, from rejoining at every collision. The rates are for 10 Pa of the vapour in 100 Pa of N2, and are forward ones alone, so less is lost where the products rejoin. Surfaces, chains and routes of several steps aren't counted, and can be far faster. Against 5 measured rates of silanes' and aluminium alkyls' eliminations at high pressure, the rates were off by a mean factor of 18.1 in ωB97M-V, 19.8 in PBE0-D3(BJ) and 86.0 in r²SCAN-D4. As free-energy barriers, in ωB97M-V, 8 differences between them of over 0.2 eV (0.68 on average) were 29% off, and 100% had the right sign. So ωB97M-V missed our pass mark (tenfold, with differences under 50% off and 85% right in sign). No transition metal's rate was checked, nor the slowing at low pressure."], "members": [{"member": "Ru(C6H6)(chd)", "note": "In ωB97M-V at 300 °C the fastest is Ru(C6H6)(chd) → Ru(chd) + C6H6, which has only a ceiling. It's for single molecules, with no oligomer counted. Its own record has doubts.", "ωB97M-V": -8.3, "PBE0-D3(BJ)": -8.3, "r²SCAN-D4": -9.1, "ωB97M(2)": -13.4, "CCSD(T)": -11.3}, {"member": "Ru(PhEt)(chd)", "note": "In ωB97M-V at 300 °C the fastest is Ru(PhEt)(chd) → Ru(chd) + PhEt, which has only a ceiling. It's for single molecules, with no oligomer counted. Its own record has doubts.", "ωB97M-V": -7.7, "PBE0-D3(BJ)": -7.5, "r²SCAN-D4": -8.2, "ωB97M(2)": -12.7, "CCSD(T)": -10.7}, {"member": "Ru(cymene)(chd)", "note": "In ωB97M-V at 300 °C the fastest is Ru(cymene)(chd) → Ru(chd) + cymene, which has only a ceiling. It's for single molecules, with no oligomer counted. Its own record has doubts.", "ωB97M-V": -7.8, "PBE0-D3(BJ)": -7.5, "r²SCAN-D4": -6.4, "ωB97M(2)": -11.2}], "agreement": {"margin": 0.5, "all methods": {"on_each_member's_sign": {"agree": 3, "disagree": 0}, "on_each_pair's_order": {"agree": 1, "disagree": 0, "too_close_to_tell": 2}}, "PBE0-D3(BJ) against ωB97M-V": {"on_each_member's_sign": {"agree": 3, "disagree": 0}, "on_each_pair's_order": {"agree": 1, "disagree": 0, "too_close_to_tell": 2}, "mean_difference": 0.167, "mean_absolute_difference_as_percent_of_the_mean_size": 2.1, "mean_absolute_difference_in_changes_between_members_as_percent_of_their_mean_size": null}, "r²SCAN-D4 against ωB97M-V": {"on_each_member's_sign": {"agree": 3, "disagree": 0}, "on_each_pair's_order": {"agree": 1, "disagree": 0, "too_close_to_tell": 2}, "mean_difference": 0.0333, "mean_absolute_difference_as_percent_of_the_mean_size": 11.3, "mean_absolute_difference_in_changes_between_members_as_percent_of_their_mean_size": null}, "ωB97M(2) against ωB97M-V": {"on_each_member's_sign": {"agree": 3, "disagree": 0}, "on_each_pair's_order": {"agree": 1, "disagree": 0, "too_close_to_tell": 2}, "mean_difference": -4.5, "mean_absolute_difference_as_percent_of_the_mean_size": 56.7, "mean_absolute_difference_in_changes_between_members_as_percent_of_their_mean_size": null}, "CCSD(T) against ωB97M-V": {"on_each_member's_sign": {"agree": 2, "disagree": 0}, "on_each_pair's_order": {"agree": 1, "disagree": 0}, "mean_difference": -3.0, "mean_absolute_difference_as_percent_of_the_mean_size": 37.5, "mean_absolute_difference_in_changes_between_members_as_percent_of_their_mean_size": 0.0}}}]}